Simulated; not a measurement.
{"formula": "Si3P4", "space_group": "P-43m", "property": "piezoelectric response", "method": {"name": "r²SCAN, from the Berry phases and stresses of strained cells, the Born charges and the vibrations at Γ, at 0 K", "program": "dft", "known_error": "In our tests of r²SCAN on three crystals like wurtzite, d₃₃ was 2 to 20% from the measured one, and a soft crystal's coefficients, or those whose electrons' and atoms' parts largely cancel, can be much further off."}, "notes": ["The coefficients are the independent ones of one domain, in Voigt's notation, with x along a and y in the plane of a and b. e is for a held strain, and d for a free crystal. Both change sign in the inverted crystal."], "caution": "Some of these results are doubtful; see the notes after them.", "structure": {"cell": {"a": 5.083}, "sites": [["Si", "3c", 0, 0.5, 0.5], ["P", "4e", 0.2274, 0.2274, 0.2274]], "relaxed_in": "r²SCAN", "starting_structure": "a calculated one from the Alexandria database"}, "values": {"largest_longitudinal_e_C_per_m2": 0.12, "largest_longitudinal_d_pC_per_N": 0.8, "largest_shear_d_pC_per_N": 1.3, "size_of_hydrostatic_d_pC_per_N": 0.0, "largest_longitudinal_g_mV_m_per_N": 6.7, "largest_thickness_coupling_k2_percent": 0.1, "largest_shear_thickness_coupling_k2_percent": 0.1, "largest_clamped_film_e31f_C_per_m2": 0.1, "largest_harvesting_figure_GPa": 0.09, "e_C_per_m2": {"e14": 0.1}, "d_pC_per_N": {"d14": 1.3}, "elastic_constants_GPa": {"C11": 137, "C12": 49.0, "C44": 77.0}}, "ground_state": {"method": "r²SCAN", "program": "dft", "energy_above_hull_meV_per_atom": 31, "magnetic_order": "none"}, "notes_on_the_results": {"notes": ["The longitudinal e is largest in size along [111], at +0.12 C/m². Of that, −0.40 comes from the electrons with the atoms held, and +0.52 from the atoms' shifts, to which the vibration at 516 cm⁻¹ (69% Si and 31% P, by kinetic energy) gives +0.35.", "A plate's most nearly longitudinal thickness vibration has a coupling k² of up to 0.1%, with the plate's normal along [111]. Along it, the static permittivity with the cell held is 13.1, and the stiffness against stretching is 181 GPa. A shear thickness vibration's k² is up to 0.1%, with the normal along [110]. Its motion is along (x, y, z) = (0.00, 0.00, 1.00), with an e of 0.10 C/m² in size and a stiffness at zero field of 77.0 GPa. The static permittivity along that normal is 13.1.", "In a film that its substrate holds in the plane, the transverse coefficient e₃₁,f, which is the charge on its faces for a stretch in the plane, is up to 0.10 C/m² in size, with the film's normal along [001]. With that normal, e₃₁,f is −0.10 C/m² for a stretch along (x, y, z) = (0.71, −0.71, 0.00), against +0.10 for one across that. Of the −0.10, +0.35 comes from the electrons with the atoms held, and −0.45 from the atoms' shifts, to which the vibration at 516 cm⁻¹ (69% Si and 31% P, by kinetic energy) gives −0.31. The harvesting figure e₃₁,f²/ε is up to 0.09 GPa, with the normal along [001], where the film's relative permittivity is 13.1.", "In size, the largest longitudinal d is 0.8 pC/N, along [111]. The largest voltage coefficient g of a plate with electrodes on its faces, which is d over the free crystal's permittivity, both along its normal, is 6.7 mV m/N, along [111]. The largest shear coefficient of any cut is 1.3 pC/N in size, with the field along [001], and the shear in the plane normal to the field. The crystal isn't polar, so an equal pressure on all sides gives no polarisation.", "The electrons' and the atoms' parts largely cancel, so e and the figures that follow from it are rough.", "The remaining notes are on the crystal's structure and ground state.", "At its size, the gap in r²SCAN is typically 20 to 40% too narrow, by our tests, and can be under half the real one."]}, "run_times": {"this_property": ["r²SCAN DFPT Γ-point phonons, permittivity and Born charges with their ground state (7 atoms, 500 k-points, 14×14×14 k-mesh for the density and further k-points of its own for the field's response): 45 s on 16 vCPUs (AMD EPYC).", "r²SCAN single point with Berry-phase polarisation, 3 runs (7 atoms, 9×9×9 k-mesh): 12 to 23 s each on 4 vCPUs (Intel Xeon), summing to 57 s.", "Together these used 16 vCPU-minutes."]}}